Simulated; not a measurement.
{"kind": "the pinning of a ferroelectric domain wall by a point defect", "material": "AlN", "phase": "wurtzite (P6₃mc), whose non-polar parent has flat hexagonal layers. That phase is assumed, and needn't be the stable one, nor switch in practice", "condition": "on its own relaxed lattice", "wall": "180° wall on (10-10), the zigzag inversion boundary IDB*", "defect": "Sc in place of Al paired with a vacancy of N, with a charge of +1", "site": "at (0.333, 0.667, 0) and (0.333, 0.667, −0.5) of the non-polar parent's cell", "method": "Plane-wave PAW DFT at 0 K, with no applied field and no zero-point energy, in our DFT code, whose builds are named with the runs below. The main method is r²SCAN+rVV10, on whose forces the structures were relaxed. The periodic cell has 216 sites and two walls, and is 24 Å long. Its vectors are held at the clean cell's, midway through a step. The defect repeats every 9.3 Å along the wall, one to 93 Å², and every energy is for that area. A uniform background balances its charge, with no correction. Its images make a charged sheet, whose field can attract a wall that is more polarisable than a domain. One wall was put at 4 places, 2.7 Å apart. At each, the defect began on its own site, wherever the switching had carried that, and its diffusion wasn't searched. Deep in a domain the defect lies 7.2 Å or more from either wall. Each time DFT relaxed it, the learned potential PET-MAD then relaxed 11 shaken copies, and DFT tried the lowest other forms that it found, and those from the wall's other places, if any. A wall's stated distance leaves out any slide or lean of under a fifth of a step. At its lowest place, the host's moves and any empty site count from a clean cell whose wall lies only about there, which can shift them by 0.1 Å or more. A climbing elastic band joins each place to the next. It began on the clean wall's path, and on another too where PET-MAD found a lower one from other orders of the moving rows. The wall was held flat, so that all the rows of atoms in one plane reverse together, and PET-MAD proposed the band's steps. A wall that moves row by row meets lower barriers. The values in r²SCAN, PBEsol, LDA and HSE06 are single points on the main method's structures, stretched to each one's own lattice, which tend to agree better than separate relaxations would. Our DFT code's energies are on a shifted 2×2×1 k-mesh, at a cutoff of 540 eV (510 in HSE06). Its search for lower electronic states was on for each of those points. They began as closed shells, and all of the main method's were also tested with spin.", "numerical_checks": "For 55 cases in AlN, GaN and ZnO, a cell of 1.5 or 2 times the area, with longer columns, changed 54 bindings by 0.012 eV on average (7% of their mean size, and 0.15 eV at most, though some under 0.04 eV rose by half or more), and one by 0.22 eV, or 46% (GaN's N vacancy with a charge of +3, which took another form in the wider cell). But the barrier through the defect, less the clean wall's, fell in 46 of the 47 that have one, on average by about 100% of its mean size, and in nine enough to change its sign. For three defects in PbTiO₃, at 2.25 times the area, those two changes were 27% and 87%. For six at HfO₂'s Pbca wall, at twice the area, they were 7% and 104%, and for a charged vacancy the second changed sign. At another of HfO₂'s (010) walls three bindings fell by 8 to 38%, most for a charged vacancy that had held the wall partway through a step. So barriers, and such bindings, hold only for the cell that is named. Other walls of fluorites, and the niobates, hadn't been compared so. In 16 cases VASP's bindings on the same structures differed by 4% on average. Three times as many shaken copies changed none of 15 defects in AlN, HfO₂ and PbTiO₃ by over 1 meV, but shakes can miss a lower form altogether. Only fluorites can have had such starts, and the method says if they did. ", "series": ["The 180° wall on (10-10), the zigzag inversion boundary IDB*, in AlN, on its own relaxed lattice, with a defect at (0.333, 0.667, 0) and (0.333, 0.667, −0.5) of the non-polar parent's cell, in a supercell of 216 sites, changing the defect"], "lab_check": "No measured barrier or binding energy was found, nor any directly measured wall energy, so those are unchecked. The main method met five of six marks on walls' structure and gap, which were set beforehand. At GaN's (10-10) wall one domain's Ga layers lie 7.5 pm along c from the other's N layers, against a measured 8 ± 1 (7% less), and the wall expands by 4.7 pm, against 0 ± 4, which is the miss (1.7% of the planes' spacing; Labat et al., doi:10.1021/acsnano.5b03857). That plane is lower than (11-20), as is seen. The gap there is unchanged within 0.4%, where luminescence suggests a fall of 0.55% (arXiv:1607.04036). That met its mark only barely, so small changes of a gap shouldn't be trusted. In GaN with 31% Sc, the steps between facing columns are 2% larger for the metals, and 15% smaller for N, than those imaged in a film that its authors modelled at that share (arXiv:2312.08645).", "frame": "The wall lies in the xy plane, with the domain A above it and B below, and a step moves it upwards, so that B grows. From the non-polar parent, A's cations are shifted against its anions towards +x, and B's towards −x, and at a 90° wall both towards +z as well. A row is a line of atoms along x.", "meanings": "The binding energy is how far the lowest of the wall's places lies below the defect deep in the domain that it prefers. It's about zero or negative for a defect that repels the wall. The highest climb is the largest rise from any place to a later one as the wall passes, where steps beyond those calculated are taken to have the clean barrier.", "binding_energy_eV": {"r²SCAN+rVV10": 0.246, "r²SCAN": 0.24, "PBEsol": 0.261, "LDA": 0.281, "HSE06": 0.26}, "energy_deep_in_B_less_that_deep_in_A_eV": {"r²SCAN+rVV10": -0.225, "r²SCAN": -0.217, "PBEsol": -0.183, "LDA": -0.195, "HSE06": -0.204}, "clean_wall's_barrier_eV": {"r²SCAN+rVV10": 3.109, "r²SCAN": 3.11, "PBEsol": 2.868, "LDA": 2.976, "HSE06": 3.071}, "barrier_of_the_step_through_the_defect_upwards_and_downwards_eV": {"r²SCAN+rVV10": [3.372, 3.065], "r²SCAN": [3.373, 3.07], "PBEsol": [3.072, 2.775], "LDA": [3.194, 2.874], "HSE06": [3.345, 3.023]}, "highest_climb_to_pass_the_defect_upwards_and_downwards_eV": {"r²SCAN+rVV10": [3.379, 3.604], "r²SCAN": [3.374, 3.596], "PBEsol": [3.153, 3.321], "LDA": [3.281, 3.465], "HSE06": [3.353, 3.554]}, "agreement": "The methods agree on the sign of the defect's binding energy to the wall, and span 15% of the largest value. The methods agree on the sign of the barrier of the step through the defect, as the mean of its two directions, less the clean wall's, and span 51% of the largest value. The methods agree on the sign of the highest climb to pass the defect, in the harder direction, less the clean wall's barrier, and span 8% of the largest value.", "as_the_wall_passes": {"states": ["defect deep in A", "wall 3.6 Å below the pair's middle", "top of band 1", "wall 0.9 Å below the pair's middle", "top of band 2", "wall 1.8 Å above the pair's middle", "top of band 3", "wall 4.5 Å above the pair's middle", "defect deep in B"], "energies_eV": {"r²SCAN+rVV10": [0.0, -0.037, 3.134, -0.471, 2.901, -0.164, 2.908, -0.21, -0.225], "r²SCAN": [0.0, -0.038, 3.139, -0.457, 2.917, -0.154, 2.917, -0.202, -0.217], "PBEsol": [0.0, -0.029, 2.877, -0.444, 2.628, -0.146, 2.709, -0.171, -0.183], "LDA": [0.0, -0.029, 2.989, -0.476, 2.718, -0.156, 2.805, -0.182, -0.195], "HSE06": [0.0, -0.035, 3.091, -0.463, 2.881, -0.142, 2.89, -0.189, -0.204]}}, "in_r²SCAN+rVV10": {"clean_wall_energy_mJ_per_m2": 257, "single_domain": {"lattice_Å": {"a": 3.104, "c": 4.973}, "change_of_polarisation_as_the_wall_passes_by_Berry_phases_µC_per_cm2": 269.7}, "deep_in_A": {"Sc in place of Al": {"distances_to_the_nearest_counter_ions_Å": [2.03, 2.03, 2.04, 2.09, 3.63], "Bader_charge": 1.88}, "a vacancy of N": {"distances_of_the_nearest_counter_ions_from_the_empty_site_Å": [1.95, 1.95, 1.97, 2.13, 3.07]}, "from_the_first_part_to_the_second_Å": [-3.07, 0.0, 0.01], "furthest_move_of_a_host_atom": "Al, by 0.23 Å"}, "deep_in_B": {"Sc in place of Al": {"distances_to_the_nearest_counter_ions_Å": [2.01, 2.01, 2.02, 3.02, 3.63], "Bader_charge": 1.8}, "a vacancy of N": {"distances_of_the_nearest_counter_ions_from_the_empty_site_Å": [1.89, 1.96, 1.96, 1.97, 3.12]}, "from_the_first_part_to_the_second_Å": [-1.89, 0.0, 0.0], "furthest_move_of_a_host_atom": "N, by 0.13 Å"}, "at_the_lowest_of_the_wall's_places": {"Sc in place of Al": {"distances_to_the_nearest_counter_ions_Å": [2.01, 2.01, 2.02, 2.23, 3.6], "Bader_charge": 1.87}, "a vacancy of N": {"distances_of_the_nearest_counter_ions_from_the_empty_site_Å": [1.82, 1.9, 1.9, 2.59, 3.03]}, "from_the_first_part_to_the_second_Å": [-3.03, 0.0, -0.01], "furthest_move_of_a_host_atom": "Al, by 0.67 Å"}}, "from_the_last_filled_level_to_the_first_empty_one_on_the_k-mesh_deep_in_A_deep_in_B_and_at_the_lowest_place_eV": {"about": "The charged sheet bends the bands across this cell, which can narrow these by 1 eV or more, and in a squat cell its images can widen them. So they're neither the crystal's gap nor a lone defect's level.", "r²SCAN+rVV10": [3.65, 3.26, 3.73], "HSE06": [4.2, 3.91, 4.34], "with_the_walls_and_no_defect": {"r²SCAN+rVV10": 5.5, "HSE06": 6.26}}, "structure_in_r²SCAN+rVV10": {"about": "The atoms within 3.9 Å of the first-named part of the defect at the lowest of the wall's places, in Å from it.", "atoms": ["Sc 0.000 0.000 0.000", "N -0.591 1.677 0.947", "N -0.591 -1.677 0.947", "N -0.002 0.000 -2.017", "N 2.233 0.000 -0.081", "Al 1.886 0.000 -1.985", "Al -2.454 -1.580 0.876", "Al -2.454 1.580 0.876", "Al 2.505 1.634 0.904", "Al 2.505 -1.634 0.904", "Al 0.010 3.144 -0.011", "Al 0.010 -3.144 -0.011", "Al 0.015 -1.581 2.721", "Al 0.015 1.581 2.721", "Al -0.649 1.564 -2.795", "Al -0.649 -1.564 -2.795", "N -0.568 0.000 3.558", "Al -3.125 0.000 -1.825", "N 1.909 -1.554 2.667", "N 1.909 1.554 2.667", "N -0.075 3.099 -1.889", "N -0.075 -3.100 -1.889", "N 1.926 3.118 -0.019", "N 1.926 -3.118 -0.019"]}, "run_times": ["r²SCAN+rVV10 relaxation of the unit cell in our DFT code, with starts or steps proposed by the learned potential PET-MAD, and its Berry phases (4 atoms): 26 s on 8 vCPUs (AMD EPYC).", "r²SCAN+rVV10 relaxations and elastic bands of a clean wall in our DFT code, with starts or steps proposed by the learned potential PET-MAD (36 atoms): 259 s on 8 vCPUs (AMD EPYC).", "r²SCAN+rVV10 single points in our DFT code, with a search for lower electronic states, 2 runs (36 to 216 atoms): 39 to 346 s each on 8 vCPUs (AMD EPYC).", "r²SCAN+rVV10 relaxations and elastic bands of the clean wall in the defect's cell, in our DFT code, with starts or steps proposed by the learned potential PET-MAD (216 atoms): 1,138 s on 16 vCPUs (AMD EPYC).", "r²SCAN+rVV10 relaxations of the defect with the wall at one place, in our DFT code, with starts or steps proposed by the learned potential PET-MAD, 6 runs (215 atoms): 115 to 270 s each on 8 vCPUs (AMD EPYC).", "r²SCAN+rVV10 relaxations in our DFT code, where the defect's forms at the wall's places differed, from each other's: 5 s on 8 vCPUs (AMD EPYC).", "r²SCAN+rVV10 elastic bands of one step of the wall, in our DFT code, with starts or steps proposed by the learned potential PET-MAD, 3 runs (215 atoms): 990 to 1,566 s each on 8 vCPUs (AMD EPYC).", "r²SCAN relaxation of the unit cell in our DFT code, with starts or steps proposed by the learned potential PET-MAD, and its Berry phases (4 atoms): 22 s on 8 vCPUs (AMD EPYC).", "r²SCAN single points in our DFT code, with a search for lower electronic states, 2 runs (215 to 216 atoms): 166 to 787 s each on 8 vCPUs (AMD EPYC).", "PBEsol relaxation of the unit cell in our DFT code, with starts or steps proposed by the learned potential PET-MAD, and its Berry phases (4 atoms): 20 s on 8 vCPUs (AMD EPYC).", "PBEsol single points in our DFT code, with a search for lower electronic states, 2 runs (215 to 216 atoms): 149 to 230 s each on 8 vCPUs (AMD EPYC).", "LDA relaxation of the unit cell in our DFT code, with starts or steps proposed by the learned potential PET-MAD, and its Berry phases (4 atoms): 17 s on 8 vCPUs (AMD EPYC).", "LDA single points in our DFT code, with a search for lower electronic states, 2 runs (215 to 216 atoms): 111 to 235 s each on 8 vCPUs (AMD EPYC).", "HSE06 relaxation of the unit cell in our DFT code, with starts or steps proposed by the learned potential PET-MAD (4 atoms): 19 s on 8 vCPUs (AMD EPYC).", "HSE06 single points in our DFT code, with a search for lower electronic states, 2 runs (215 to 216 atoms): 57 to 134 s each on one H200.", "r²SCAN+rVV10 single points in our DFT code, with a search for lower electronic states (215 atoms): 1,413 s on 16 vCPUs (AMD EPYC)."]}